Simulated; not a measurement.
{"formula": "Zr2Ni2Zn", "space_group": "Immm", "property": "optical response and colour of a metal", "method": {"name": "r²SCAN", "program": "dft", "known_error": "In our tests on 21 metals, its reflectance near 633 nm missed the measured one by 4 percentage points in the median, but by 19 to 28 in copper, TiN and AuAl₂, and in an earlier test by 38 in VN."}, "notes": ["The spectrum is that of independent particles, without local fields or spin–orbit coupling. The free electrons' damping isn't calculated, but taken as 0.1 eV. The transitions between bands are smeared by 0.1 eV, and their lifetimes, which would smooth peaks and dips, are left out.", "A reflectance is a flat surface's at normal incidence, and the colour is that of its mirror reflection in daylight. They and ε are means over polarisations. The film is free-standing and has that mean ε, and the sunlight is AM1.5G. The sphere is far smaller than the wavelength, and a value for a range is a mean over photon energy.", "The lowest plasmon is taken as the first energy at which ε₁ rises through zero with an ε₂ under 2, or under 5 if that zero is sharp. The strongest peak of energy loss can lie far higher. Over 8 eV ε₁ often grazes zero, so the plasmon can be many eV wide, and another zero could have counted. Its energy hasn't been tested against measurement."], "caution": "The crystal's structure or ground state is in some doubt; see the notes after the results.", "structure": {"cell": {"a": 4.029, "b": 5.166, "c": 7.61}, "sites": [["Zr", "4i", 0, 0, 0.2966], ["Ni", "4g", 0, 0.27, 0], ["Zn", "2b", 0, 0.5, 0.5]], "relaxed_in": "r²SCAN", "starting_structure": "a calculated one from the Alexandria database"}, "values": {"unscreened_plasma_energy_of_free_electrons_eV": 4.01, "least_unscreened_plasma_energy_over_polarisations_eV": 3.07, "polarisation_of_plasmon_and_onset": "along a", "lowest_plasmon_eV": 15.02, "interband_onset_eV": null, "reflectance_percent": {"450 nm": 51, "550 nm": 52, "633 nm": 56, "650 nm": 58}, "permittivity_at_633_nm": {"ε1": -3.5, "ε2": 18}, "interband_ε2": {"0.5 eV": 61, "0.75 eV": 49, "1 eV": 41, "1.25 eV": 34, "1.5 eV": 28, "2 eV": 18, "3 eV": 15, "5 eV": 6.6}, "plasmonic_quality_−ε1/ε2_at_633_nm": 0.19, "colour_CIELAB": {"L*": 78, "a*": 1, "b*": 1, "C*": 2}, "sunlight_absorbed_by_an_opaque_piece_percent": 39, "daylight_through_a_10_nm_film_percent": 24, "width_of_hyperbolic_range_eV": 0.0, "absorption_of_a_small_sphere_in_water_um2_per_um3": {"400 to 700 nm": 15, "700 to 1350 nm": 4.8}, "mean_interband_ε2_from_800_to_2500_nm": 41}, "ground_state": {"method": "r²SCAN", "program": "dft", "energy_above_hull_meV_per_atom": 28, "magnetic_order": "none"}, "notes_on_the_results": {"notes": ["The free electrons' plasma energy is 4.01 eV (4.9 along a, 3.1 along b and 3.9 along c). The plasmon is given for light polarised along a, where the crystal conducts best. That polarisation's ε₁ first rises through zero at 2.23 eV, but with an ε₂ of 12 that is too damped to count as a plasmon. The lowest zero that is sharp, or has little loss, is the plasmon at 15.02 eV.", "For light polarised along a, the ε₂ of the transitions between bands is already over 1 at 0.3 eV, the lowest energy that is looked at, so no onset is given. A clear window, in which it stays under 1 just above the plasmon, is looked for only where the plasmon lies under 5 eV.", "At 633 nm, depending on the polarisation, it reflects 53% along a, 59% along b and 57% along c, a contrast of 5 points by the unrounded values.", "The absorption of a small sphere of it in water has no strong, clear peak between 0.5 and 5 eV, but rises to 79 μm² per μm³ by 5 eV. The sphere's plasmon needs ε₁ near −3.5 and a small ε₂.", "From 2.19 eV to 3.55 eV, ε₁ is negative for one polarisation and positive for another, and that is the widest of several such stretches. But to count as hyperbolic it has to be larger in size than ε₂ in both, and no such range is 0.05 eV wide. Within that stretch it comes nearest at 3.32 eV, where ε is 2.6 + 12i along a, −5.4 + 11i along b and 0.05 + 15i along c.", "The remaining notes are on the crystal's structure and ground state.", "Another structure of this formula, one from OQMD in space group P4/mbm, lies 18 meV per atom below the crystal."]}, "run_times": {"this_property": ["r²SCAN single point with independent-particle optics (5 atoms, 756 k-points, 378-point k-mesh for the optics, 82 bands, k·p interpolation between the k-points): 80 s on 4 vCPUs (Intel Xeon)."]}}